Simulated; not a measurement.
{"formula": "AuOF", "space_group": "R-3", "property": "point defect", "of": {"defect": "Cl on F's site"}, "method": {"name": "r²SCAN supercell at one k-point, searched from several starting structures in PBEsol, corrected for its size, and set against HSE06's band edges", "program": "VASP 6.6.1, with our DFT code for the band edges and the permittivity, and pydefect 0.10.1 for the correction", "known_error": "This sort of defect wasn't checked systematically, but donors' levels deeper than 0.1 eV were 0.4 eV from measured ones on average, and anion vacancies' 0.6 eV, and localised holes were up to 0.8 eV too deep; formation energies were 0.5 eV off for Schottky and Frenkel pairs, nearly all in halides, and a like calculation of neutral oxygen vacancies was 0.8 eV off."}, "notes": ["Charges from +2 to −2 were calculated, in a supercell of 72 atoms whose images lie 11.3 Å apart. There, at one mean-value k-point, away from Γ, VASP relaxed 14 defect structures with PBEsol, and then, with r²SCAN, the best at each charge that the defect held. A relaxation stops, often at its first step in the second functional, once it is predicted to gain under 4 meV more in the first or 8 meV in the second, and that gain is counted. One that runs out of steps may have up to 50 meV left. The size correction (after Kumagai and Oba) uses a static permittivity of 4.9 to 5.1 by axis.", "The remaining notes are on the crystal's structure and ground state.", "In our tests on compounds of Rh, Ir, Pd, Pt or Au with oxygen or a halogen, the gap in r²SCAN was typically 30 to 50% narrower than HSE06's, which may itself be too wide."], "caution": "Some of these results are doubtful; see the notes after them.", "values": {"host_band_gap_eV": 3.23, "stable_charges": [1, 0], "transition_levels": [{"charges": "+1/0", "above_valence_band_eV": 0.28, "below_conduction_band_eV": 2.94}], "formation_energy_with_fermi_level_at_valence_band_top_eV": {"+1": 0.36, "0": 0.64}, "formation_energy_with_fermi_level_in_mid_gap_eV": 0.64, "growth_for_these_energies": {"chemical_potentials_from_elements_at_0_K_eV": {"Cl": -1.2, "F": -1.56}, "in_equilibrium_with": ["elemental Au", "Cl₂ gas at 1000 K and 1 bar", "solid Au₃F₈ from the Materials Project"]}, "unpaired_electrons": {"+1": 1, "0": 0}}, "structure": {"cell": {"a": 13.35, "c": 6.239}, "sites": [["Au", "18f", 0.0537, 0.4658, 0.1795], ["O", "18f", 0.0054, 0.5837, 0.1201], ["F", "18f", 0.0725, 0.2136, 0.7899]], "relaxed_in": "r²SCAN", "starting_structure": "a guess, made by putting other elements into another crystal's structure, and relaxing or resizing it with learned potentials"}, "ground_state": {"method": "r²SCAN", "program": "our DFT code", "energy_above_hull_meV_per_atom": 0, "magnetic_order": "none"}, "notes_on_the_results": {"notes": ["Aligned by the mean electrostatic potential, HSE06's valence-band top lies 0.87 eV below r²SCAN's, and its conduction-band bottom 0.53 eV above r²SCAN's, whose gap is 1.83 eV with the supercell's settings. These values leave out spin–orbit coupling, which narrows the ground state's gap by 0.03 eV. Unless it is said below, a deep level stays put while those edges move, so its depth changes by that edge's shift.", "At the level (+1/0) the hole is localised on and around one Cl (one with 1 Au neighbour). Its energy is taken from the orbital that it empties, in the distorted cell with that orbital filled, since r²SCAN would spread it out, and moves with the valence-band top from r²SCAN to HSE06. In our tests holes that spread this far over their neighbours came out 0.2 to 0.3 eV too deep in a cell of the usual size.", "At a charge of 0, it has 1 Au at 2.25 Å, where F had 1 Au at 1.92 Å, and lies 0.5 Å off the site. At a charge of +1 the defect has the localised hole. 30% of its orbital is on one Cl, with 23% on one O and 34% in all on three Au, up to 5.6 Å away. The Cl's bond to Au, of 2.25 Å, shortens by 0.03 Å.", "By these energies the crystal can't form from F₂ and O₂ at 1000 K and 1 bar (−1.09 eV for F and −1.10 eV for O), so the growth that needs the least of those gases is taken, whether or not it is the best.", "The following capture's numbers are only for information, and aren't settled, since the carrier is loosely trapped, and in GaN such a one's emission came out 0.8 eV too low. At a charge of +1 the defect can capture an electron from the conduction-band bottom, which frees 2.94 eV. The atoms then move, by 3.2 amu^½ Å in mass-weighted distance, and give 0.25 eV to phonons, so the emission peaks at 2.70 eV. Of that relaxation, 0.07 eV is the correction for the cell's size, mostly for the ions' polarisation beyond it. The motion and its forces are only those within the cell. By the forces that set off that motion, the phonons' mean energy is 44 meV, and so the Huang–Rhys factor is 5.6. That makes the band 0.25 eV wide at half its height in the cold, and 0.30 eV at 300 K. The two states' parabolas cross 7.3 eV up, which is the classical barrier to capture without light. Any error in HSE06's gap passes into these energies.", "The supercell's shape and volume were held, and the strain around this Cl reaches its images, so the formation energies may be too high or too low.", "At a charge of +1 the hole is no deeper than so loose a carrier can come out too deep, so it may not be localised at all. An electron that might trap itself beside it wasn't sought. Only the nearest neighbours are listed, so longer bonds may be left out. HSE06 often makes so wide a gap too narrow, by a few tenths of an eV or, in the widest, by over 2 eV, so levels may lie further from one edge or both than is given, and one just inside the true gap may be missed. The edges' error also passes into the formation energies of charged states, and of those with a shallow or localised carrier."]}, "run_times": {"this_property": ["Our DFT code, r²SCAN single point (18 atoms, 32 k-points): 9 s on 4 vCPUs (AMD EPYC).", "Our DFT code, HSE06 single point with band energies (18 atoms, 32 k-points, bands at 2 k-points): 71 s on 16 vCPUs (AMD EPYC).", "Our DFT code, r²SCAN single point with band energies (18 atoms, 80 k-points, bands at 4 k-points): 12 s on 4 vCPUs (AMD EPYC).", "Our DFT code, r²SCAN DFPT Γ-point phonons, permittivity and Born charges with their ground state (18 atoms, 54 k-points, further k-points of its own for the field's response): 44 s on 16 vCPUs (AMD EPYC).", "pydefect, finite-size charge corrections, 15 runs: 2 to 6 s each on 4 vCPUs (AMD EPYC), summing to 46 s.", "Its runs, timed or not, include those on the perfect crystal, and any on an element, but not those behind its hull of competing phases."]}}